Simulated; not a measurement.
{"formula": "Pd3VSe4", "space_group": "P-43m", "property": "plasma frequency and Fermi velocity", "method": {"name": "r²SCAN+rVV10", "program": "The DFT code and BoltzTraP2 26.3.1", "known_error": "In our tests on 28 metals, its plasma frequencies missed the measured ones by 13% in the median and were mostly too high, most of all in the magnets Fe and FeSn, at 1.7 and 2.6 times the measured."}, "notes": ["BoltzTraP2 interpolated the bands from 55 irreducible k-points. The sums over the Fermi surface are at 300 K, without spin–orbit coupling. The plasma frequency is Drude's, unscreened. All electrons are taken to have one mean free path λ, which isn't calculated. Correlations that make electrons heavier are left out.", "These are the figures of the magnetic order that is given, and can change much with that order.", "The remaining notes are on the crystal's structure and ground state.", "Without a U, r²SCAN+rVV10 can turn an insulating sulfide or selenide with moments into a metal, as r²SCAN did GaV₄S₈ in our tests, though most such metals had no gap in HSE06 either."], "caution": "The crystal's structure or ground state is in some doubt; see the notes after the results.", "values": {"plasma_frequency_eV": 2.43, "rms_fermi_velocity_1e5_m_per_s": 2.33, "resistivity_times_mean_free_path_1e-16_ohm_m2": 23.6, "spin_polarisation_of_current_percent": -4}, "structure": {"cell": {"a": 5.781}, "sites": [["Pd", "3c", 0, 0.5, 0.5], ["V", "1b", 0.5, 0.5, 0.5], ["Se", "4e", 0.2635, 0.2635, 0.2635]], "relaxed_in": "r²SCAN+rVV10", "starting_structure": "a calculated one from the Alexandria database"}, "ground_state": {"method": "r²SCAN+rVV10", "program": "dft", "energy_above_hull_meV_per_atom": 149, "magnetic_order": "ferromagnetic"}, "notes_on_the_results": {"notes": ["The mean plasma frequency is 1.68 eV for the majority spin and 1.75 eV for the minority spin, which add in squares. In these sums the two spins have 0.69 and 0.31 states per eV and atom, with root-mean-square velocities of 1.95 and 3.03 × 10⁵ m/s. With one relaxation time, the current's spin polarisation is 4%, in favour of the minority spin.", "The remaining notes are on the crystal's structure and ground state.", "DFT often gives a metal weak moments that the real one lacks, so this one's may not be real."]}, "run_times": {"this_property": ["r²SCAN+rVV10 single point with band energies, 3 runs (8 atoms, 500 k-points, spin-polarised): from 12 s (bands at 55 k-points) to 45 s (bands at 320 k-points) on 16 vCPUs (AMD EPYC), summing to 71 s.", "BoltzTraP2, band interpolation and Boltzmann transport, 2 runs (8 atoms, 6 bands): 4 s (55 irreducible k-points) and 5 s (28 irreducible k-points) on 4 vCPUs (AMD EPYC).", "Together these used 20 vCPU-minutes."]}}